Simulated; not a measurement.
{"title": "On bare bixbyite Y₂O₃(111), one Y atom takes 2 OCH₃", "sort": "removal by an acid", "process": "A model of a step in thermal atomic layer etching. Materials and reagents are varied systematically, so this pair needn't be a known or workable etch.", "surface": "bare bixbyite Y₂O₃(111). The reacting atom is one of the top Y atoms, chosen for its low coordination. It starts with 5 O as neighbours.", "notation": "Each energy is that of its equation's right side less the left, so it's negative where energy is released. What isn't in square brackets is a gas.", "series": [{"series": "On oxides, a metal atom takes 2 OCH₃", "what_changes": "the surface", "here": "bare bixbyite Y₂O₃(111)"}, {"series": "On the (111) face of a bixbyite oxide, a metal atom takes 2 OCH₃", "what_changes": "the compound", "here": "Y₂O₃"}, {"series": "On bare bixbyite Y₂O₃(111), one Y atom takes 2 of an anionic ligand", "what_changes": "the ligand", "here": "OCH₃"}, {"series": "On bare bixbyite Y₂O₃(111), one Y atom takes one OCH₃ after another", "what_changes": "their number", "here": 2}], "method": {"slab": "The slab was cut from the bulk crystal, with 3 trilayers, of which the lowest is held. Its back is bare and relaxed. For this record DFT relaxed all but the 40 held atoms of the slab's 120 (Y₄₈O₇₂), in a periodic cell of 14.97 by 14.97 Å at 120° (1.94 nm²) that is 27.5 Å high.", "dft": "Plane-wave PAW DFT in our DFT code, with a cutoff of 570 eV (around which the plane waves fade out), the Γ point alone, Gaussian smearing of 0.02 eV and a dipole correction. Each gas is one molecule in a box, at the same cutoff. Structures were converged on r²SCAN+rVV10's own forces, to 0.03 eV/Å unless a doubt says otherwise, by our optimiser, in which a learned potential only chooses the next point. Each energy is then a single point with a search for lower electronic states, magnetic ones included. The values in HSE06-D3(BJ), rev-vdW-DF2, RPBE and ωB97M-V are such single points on r²SCAN+rVV10's structures, and not those methods' own minima or saddles. RPBE has no dispersion term, so can put a state that dispersion binds, as it does a large adsorbed molecule, far too high.", "search": "Each changed surface was searched with the potential PET-MAD-S 1.6, learned from r²SCAN without spin, with D3(BJ) added, in 432 to 720 relaxations from random starts, short hot dynamics, ligands placed anew, hops of anions and hops of protons. Only forms in which every ligand is whole and bonded to the reacting atom, and no other metal atom has moved by over 1.6 Å, were counted. Those counts include a deeper search, from new starts and with more moves of anions, for the surface with 1 OCH₃ on its Y atom and 1 H on its O atoms and the surface with 2 OCH₃ on its Y atom and 2 H on its O atoms. Molecules' shapes and spins were searched with the learned potential OrbMol-v2. DFT relaxed the lowest one or few of each, and its own lowest is given. A lower form may exist."}, "known_errors": ["This sort missed our check against whether acetylacetone etches oxide powders continuously, a little or not at all, which tests only an order. Over 9 cases, the energy of an atom's whole removal from one flat face in r²SCAN+rVV10 put 7 of 20 like pairs (35%) in the measured order, where the mark was 75% and chance gives 50%. So these energies alone don't tell which oxides an acid etches. No other acid was tested. Split afterwards, 4 of 6 pairs of one valence were right, but only 3 of the other 14. The likely reason is that these energies lack the entropy of the gas that is used up, and so favour a metal that takes more ligands.", "A search with twice the effort and another seed led DFT to a form of one of the changed surfaces over 0.1 eV lower in 11 of 46 repeated cases (by up to 1.33 eV). Those repeats were made without any deeper search. On halides, slabs with 1.5 to 2.1 times the atoms changed 12 cases' energies by 0.076 eV on average (2.1% of their mean size), and by at most 0.22. VASP, on the same structures and where it found the same total moments, changed 26 cases' energies by 0.035 eV on average (1.3% of their mean size), and by at most 0.18. A finer k-mesh changed 24 cases' energies by 0.007 eV on average (0.2% of their mean size), and by at most 0.08.", "With two or more ligands on the atom, one search alone can miss a far lower form. ", "Molecules and crystals passed our check of the changes between like cases, against measured or tabulated enthalpies, which include the vibrations that these energies lack. r²SCAN+rVV10's mean errors, with their shares of the enthalpies' mean size, were 0.17 eV (5%) for 19 sublimations of halides, 0.10 eV (9%) for 13 gaseous dimers and adducts, 0.31 eV (33%) for 9 gas reactions that each exchange two to four F for Cl (half of it from InF₃ alone) and 0.33 eV (35%) for 4 reactions that form gaseous acetylacetonates. In the first two groups its values mostly lie above the enthalpies. On r²SCAN+rVV10's structures the four shares were 4, 8, 50 and 52% in HSE06-D3(BJ); 11, 10, 39 and 46% in rev-vdW-DF2; 43, 42, 41 and 53% in RPBE; 4, 5, 35 and 24% in ωB97M-V.", "Energies are electronic ones, extrapolated to no smearing, with no zero-point, thermal or entropy terms and no spin–orbit coupling. They hold for this slab and coverage, and the slab's size wasn't varied for this case.", "These are differences between minima. No barrier was calculated, nor any decomposition of the ligands, and each gas is the one written molecule, though some would condense or form larger ones."], "values": [{"quantity": "energy to take up the last ligand from its acid", "definition": "[the surface with 1 OCH₃ on its Y atom and 1 H on its O atoms] + CH₃OH → [the surface with 2 OCH₃ on its Y atom and 2 H on its O atoms]", "eV": {"r²SCAN+rVV10": -1.77, "HSE06-D3(BJ)": -1.69, "rev-vdW-DF2": -1.6, "RPBE": -1.03, "ωB97M-V": -1.79}, "agreement": "The 4 methods with dispersion agree on the sign, and span 0.19 eV, or 11% of r²SCAN+rVV10's value. RPBE, without dispersion, has the same sign as r²SCAN+rVV10."}], "notes": ["In the search for the surface with 1 OCH₃ on its Y atom and 1 H on its O atoms, the learned potential met a form 0.15 eV below its own lowest, in which a ligand was no longer bonded to the reacting atom, and which DFT didn't calculate. That form was passed over, so the state may be metastable.", "With 1 OCH₃, 1 of the surface's own O has changed site. That state's energy includes this, on which the methods can differ much.", "With 2 OCH₃, 2 of the surface's own O have changed site. That state's energy includes this, on which the methods can differ much."], "states": {"about": "All of these are r²SCAN+rVV10's, unless a key names another method. An atom's number is its place in the cell, and a bonded neighbour is any atom within about 1.3 times the sum of the covalent radii. A slab's gap and edges are those of the whole thin slab at its k-points, surface states and underside included, so they aren't the material's own. The dipole is the whole cell's, and is positive where its positive end is on top. Numbers differ from state to state. Positions are those of the reacting atom, its ligands and their bonded neighbours, or of the atoms around a vacancy, with the vacuum along +z.", "each": [{"state": "the starting surface", "formula": "Y₄₈O₇₂", "bonded_neighbours_Å": {"Y106": "O115 2.18, O80 2.20, O111 2.24, O109 2.24, O88 2.40"}, "bonds_that_tie_it_to_the_surface_Å": {"Y106": [2.18, 2.2, 2.24, 2.24, 2.4]}, "bader_charges_e": {"Y106": 2.19}, "gap_eV": {"r²SCAN+rVV10": 3.51, "HSE06-D3(BJ)": 4.38}, "band_edges_from_the_vacuum_eV": {"r²SCAN+rVV10": {"highest_filled": -5.7, "lowest_empty": -2.19}, "HSE06-D3(BJ)": {"highest_filled": -6.37, "lowest_empty": -1.99}}, "dipole_e_Å": 0.0, "positions_Å": "O80 9.28 3.36 11.06; O88 9.46 0.75 12.39; Y106 9.36 3.00 13.22; O109 7.29 2.23 13.59; O111 9.39 5.20 13.59; O115 11.37 2.33 13.72"}, {"state": "the surface with 1 OCH₃ on its Y atom and 1 H on its O atoms", "formula": "Y₄₈CH₄O₇₃", "other_starts_relaxed_by_dft_lie_higher_by_eV": [0.35, 1.63, 1.66, 1.68, 1.73], "bonded_neighbours_Å": {"Y106": "O109 2.15, O80 2.17, O111 2.23, O88 2.29, O122 2.37", "H121": "O115 0.96"}, "bonds_that_tie_it_to_the_surface_Å": {"Y106": [2.15, 2.17, 2.23, 2.29]}, "ligands'_bonds_to_metal_atoms_Å": ["OCH₃: O122–Y98 2.48, O122–Y103 2.47, O122–Y106 2.37"], "rise_from_its_starting_place_Å": -0.05, "bader_charges_e": {"Y106": 2.19, "O122": -1.31, "sum over the ligands": -0.81}, "gap_eV": {"r²SCAN+rVV10": 3.51, "HSE06-D3(BJ)": 4.38}, "dipole_e_Å": 0.24}, {"state": "the surface with 2 OCH₃ on its Y atom and 2 H on its O atoms", "formula": "Y₄₈C₂H₈O₇₄", "other_starts_relaxed_by_dft_lie_higher_by_eV": [0.04, 0.67, 0.71, 0.74, 0.85], "bonded_neighbours_Å": {"Y106": "O109 2.12, O80 2.14, O88 2.18, O128 2.34, O122 2.45", "H121": "O111 0.96", "H127": "O115 0.96"}, "bonds_that_tie_it_to_the_surface_Å": {"Y106": [2.12, 2.14, 2.18]}, "ligands'_bonds_to_metal_atoms_Å": ["OCH₃: O122–Y101 2.57, O122–Y104 2.40, O122–Y106 2.45", "OCH₃: O128–Y98 2.52, O128–Y103 2.48, O128–Y106 2.34"], "rise_from_its_starting_place_Å": -0.05, "bader_charges_e": {"Y106": 2.17, "O122": -1.3, "O128": -1.31, "sum over the ligands": -1.62}, "gap_eV": {"r²SCAN+rVV10": 3.53, "HSE06-D3(BJ)": 4.4}, "band_edges_from_the_vacuum_eV": {"r²SCAN+rVV10": {"highest_filled": -5.26, "lowest_empty": -1.73}, "HSE06-D3(BJ)": {"highest_filled": -5.92, "lowest_empty": -1.52}}, "dipole_e_Å": 0.46, "positions_Å": "O80 9.26 3.47 11.11; O88 9.57 0.91 12.33; Y98 13.38 3.12 12.95; Y101 11.31 6.69 13.09; Y103 11.44 -0.02 13.31; Y104 7.60 6.68 13.18; Y106 9.27 2.90 13.17; O109 7.32 2.19 13.62; O111 11.13 8.73 14.37; O115 9.47 -1.03 14.38; H121 11.27 8.82 15.32; O122 9.36 5.23 13.91; C123 9.31 5.11 15.32; H124 8.96 4.11 15.65; H125 10.30 5.27 15.78; H126 8.61 5.83 15.78; H127 9.44 -1.19 15.33; O128 11.32 2.31 14.14; C129 11.69 2.52 15.50; H130 12.45 1.78 15.81; H131 10.83 2.41 16.18; H132 12.12 3.52 15.64"}, {"state": "CH₃OH", "formula": "CH₄O", "bonded_neighbours_Å": {"H1": "O2 0.96"}, "bader_charges_e": {"H1": 0.56, "O2": -1.11}}]}, "run_times": ["r²SCAN+rVV10 relaxation in our DFT code, with the learned potential PET-MAD choosing the steps, 13 runs (120 to 132 atoms): 64 to 290 s each on 16 vCPUs (AMD EPYC, Intel Xeon).", "r²SCAN+rVV10 single point in our DFT code, with a search for lower electronic states, 13 runs (120 to 132 atoms): 159 to 592 s each on 16 vCPUs (AMD EPYC, AMD EPYC 9755, Intel Xeon, Intel Xeon 6975P-C).", "search for low forms with the learned potential PET-MAD and D3(BJ), 6 runs (122 to 132 atoms): 1,667 to 6,087 s each on 16 vCPUs (AMD EPYC, Intel Xeon).", "search for low forms with the learned potential PET-MAD and D3(BJ) (120 atoms): 2,345 s on 32 vCPUs (AMD EPYC).", "rev-vdW-DF2 single point in our DFT code, with a search for lower electronic states, 3 runs (120 to 132 atoms): 75 to 217 s each on 16 vCPUs (AMD EPYC, Intel Xeon).", "RPBE single point in our DFT code, with a search for lower electronic states, 3 runs (120 to 132 atoms): 60 to 101 s each on 16 vCPUs (AMD EPYC, Intel Xeon 6975P-C).", "HSE06-D3(BJ) single point in our DFT code, with a search for lower electronic states (120 atoms): 18 s on one H200.", "ωB97M-V single point in our DFT code, with a search for lower electronic states (120 atoms): 44 s on one H200.", "HSE06-D3(BJ) single point in our DFT code, with a search for lower electronic states, 2 runs (126 to 132 atoms): 22 to 26 s each on one H100.", "ωB97M-V single point in our DFT code, with a search for lower electronic states, 2 runs (126 to 132 atoms): 59 to 65 s each on one H100.", "search for a molecule's low forms with the learned potential OrbMol-v2 (6 atoms): 9 s on 8 vCPUs (Intel Xeon).", "r²SCAN+rVV10 relaxation of a molecule in our DFT code, with the learned potential OrbMol-v2 choosing the steps (6 atoms): 14 s on 16 vCPUs (AMD EPYC).", "r²SCAN+rVV10 single point of a molecule in our DFT code, with a search for lower electronic states (6 atoms): 38 s on 8 vCPUs (AMD EPYC).", "rev-vdW-DF2 single point of a molecule in our DFT code, with a search for lower electronic states (6 atoms): 20 s on 8 vCPUs (AMD EPYC).", "RPBE single point of a molecule in our DFT code, with a search for lower electronic states (6 atoms): 15 s on 8 vCPUs (AMD EPYC).", "HSE06-D3(BJ) single point of a molecule in our DFT code, with a search for lower electronic states (6 atoms): 24 s on 8 vCPUs (AMD EPYC).", "ωB97M-V single point of a molecule in our DFT code, with a search for lower electronic states (6 atoms): 80 s on 8 vCPUs (AMD EPYC)."]}